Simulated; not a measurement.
{"formula": "RbLiMn2Cl6", "space_group": "C2/c", "property": "relaxed structure and formation energy", "method": {"name": "r²SCAN+U+rVV10 (U = 1.7 eV on Mn)", "program": "dft", "known_error": "On oxides and halides with a U in our tests, it missed measured formation enthalpies by 0.03 eV per atom and volumes by 2% on average. Its competing phases and elements may have used any of our builds. Put on one zero, their energies agreed within 0.13 meV per atom in nine of ten, but about one magnetic run in fifty ended in another state."}, "notes": ["A learned potential took the relaxation's first steps, and DFT finished it. No distortion of lower symmetry was looked for, except any that an order of spins or orbitals brings, so the crystal may be unstable against one.", "The hull is built from a list of measured and predicted phases of these elements, in the same method. Most of those were relaxed by a learned potential and then loosely by DFT, which in a few left the potential's cell as it was.", "The energies of the metals with a U, and of O₂, F₂ and Cl₂, each have a shift that is fitted to measured formation enthalpies.", "A label such as Cl1 counts that element's sites, in the structure's order.", "The formation energy is relative to bcc Rb, bcc Li, Mn's fitted energy and Cl₂'s fitted energy.", "Our list of phases has no other structure of this formula, so none was compared.", "In our tests on five chlorides and bromides, the gap in r²SCAN with a U was up to 1.5 eV too narrow.", "r²SCAN+U+rVV10 can choose the wrong magnetic order, or give one to a crystal that really has none."], "caution": "Some of these results are doubtful; see the notes after them.", "values": {"formation_energy_eV_per_atom": -1.771, "energy_above_hull_meV_per_atom": 100, "band_gap_eV": 4.7, "gap_is_direct": false, "least_direct_gap_eV": 4.73, "density_g_per_cm3": 2.46, "volume_Å3_per_atom": 28.05, "magnetic_order": "antiferromagnetic", "kind_of_order_is_decided_in_this_method": true, "net_moment_μB_per_formula_unit": 0.0, "dimensions_of_bonding": 3, "is_polar": false, "nearest_neighbours_Å": {"Li–Cl": 2.32, "Mn–Cl": 2.34, "Rb–Cl": 3.16}, "neighbours": {"Rb": "8 Cl at 3.16 to 3.51 Å", "Li": "4 Cl (2 at 2.32 and 2 at 2.39 Å) [LiCl₄ tetrahedron, angles 101 to 120°]", "Mn": "4 Cl at 2.34 to 2.45 Å [MnCl₄ tetrahedron, angles 103 to 126°]", "Cl1": "1 Li at 2.32 Å, 1 Mn at 2.34 Å and 1 Rb at 3.16 Å", "Cl2": "1 Mn at 2.36 Å, 1 Li at 2.39 Å and 2 Rb at 3.25 and 3.29 Å", "Cl3": "2 Mn at 2.42 and 2.45 Å (115° apart) and 1 Rb at 3.51 Å"}, "shortest_distances_of_other_pairs_Å": {"Rb–Li": 3.81}, "lowest_mixture_of_other_formulas": [{"formula": "RbMnCl3", "space_group": "P6_3/mmc", "share_of_atoms": 0.5, "formation_energy_eV_per_atom": -1.933, "structure_is_from": "the Materials Project"}, {"formula": "Li2MnCl4", "space_group": "Imma", "share_of_atoms": 0.35, "formation_energy_eV_per_atom": -1.883, "structure_is_from": "the Materials Project"}, {"formula": "MnCl2", "space_group": "R-3m", "share_of_atoms": 0.15, "formation_energy_eV_per_atom": -1.635, "structure_is_from": "the Materials Project"}], "energy_above_that_mixture_meV_per_atom": 100}, "structure": {"cell": {"a": 13.355, "b": 11.948, "c": 7.617, "beta": 112.62}, "sites": [["Rb", "4e", 0, 0.1653, 0.25], ["Li", "4e", 0, 0.8233, 0.25], ["Mn", "8f", 0.1882, 0.4359, 0.1869], ["Cl", "8f", 0.1208, 0.2743, 0.0074], ["Cl", "8f", 0.1207, 0.0579, 0.6708], ["Cl", "8f", 0.1335, 0.4137, 0.4566]], "relaxed_in": "r²SCAN+U+rVV10 (U = 1.7 eV on Mn)", "before_relaxation": {"source": "a calculated one from the Alexandria database", "space_group": "C2/c", "cell": {"a": 13.467, "b": 13.605, "c": 7.707, "beta": 112.19}, "sites": [["Rb", "4e", 0, 0.1207, 0.25], ["Li", "4e", 0, 0.7909, 0.25], ["Mn", "8f", 0.1893, 0.4234, 0.1779], ["Cl", "8f", 0.1046, 0.277, 0.0451], ["Cl", "8f", 0.1217, 0.0883, 0.6998], ["Cl", "8f", 0.1439, 0.447, 0.4513]]}}, "notes_on_the_results": {"notes": ["The crystal's relaxation moved far from the starting structure.", "Through its 4 Cl, Li shares corners with 4 Mn. Through its 4 Cl, Mn shares corners with 2 Li and 2 Mn (Mn–Cl–Mn 115°). That count leaves out Rb.", "Occupations of the d shells' natural orbitals, out of 1 for each spin, with U = 1.7 eV on Mn: Mn, majority 1.00 × 3, 0.99 × 2 and minority 0.08, 0.07, 0.06, 0.04, 0.03.", "The band gap is indirect, from the zone-boundary point k = (0.5, 0.5, 0) to Γ. The least direct gap lies at Γ. Here k is in the reciprocal axes of the conventional cell."]}, "run_times": {"relaxation_and_ground_state": ["The learned potential PET-OMat, first guess at the structure, which DFT may not use (20 atoms): 6 s on 4 vCPUs (AMD EPYC).", "r²SCAN+U+rVV10 single point, 15 runs (spin-polarised): from 4 s (20 atoms, 12 k-points, light settings) to 27 s (20 atoms, 75 k-points) on 16 vCPUs, summing to 3.1 min.", "r²SCAN+U+rVV10 single point, 3 runs (20 atoms, 12 k-points, spin-polarised, light settings): 18 to 22 s each on 4 vCPUs (Intel Xeon), summing to 62 s.", "r²SCAN+U+rVV10 relaxation, 2 runs (20 atoms, 18 k-points, spin-polarised): 9 s (2 steps) and 15 s (9 steps) on 16 vCPUs.", "r²SCAN+U+rVV10 single point with band energies, 2 runs (20 atoms, 75 k-points, spin-polarised): 20 s (bands at 58 k-points) and 71 s (bands at 111 k-points) on 16 vCPUs.", "Together these used 85 vCPU-minutes."]}}